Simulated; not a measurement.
{"formula": "PbInSbBr6", "space_group": "P-31c", "property": "electric field gradients and quadrupole couplings", "method": {"name": "r²SCAN+rVV10", "program": "dft", "known_error": "In our tests on 74 crystals, 83 quadrupole couplings of various elements lay typically 10% from the measured ones, and within 25% four times in five, though small ones can be far off."}, "notes": ["The gradients are for atoms at rest. Vzz is the tensor's principal value of largest size. A coupling is the size of eQVzz/h, for the isotope's tabulated quadrupole moment Q (Stone, IAEA, INDC(NDS)-0833, 2021).", "Spin–orbit coupling is left out, which can move the gradients at and beside Pb, In and Sb. In our tests it moved some heavy elements' by next to nothing, and Bi's in Bi₂Se₃ by over half.", "We haven't compared a gradient at Pb with measurement, so the known error doesn't cover it.", "The remaining notes are on the crystal's structure and ground state.", "Without spin–orbit coupling, the gap in r²SCAN+rVV10 of a compound of Pb, Bi or Po can be far wider than the real one, as it is in PbTe and Bi₂Te₃.", "With spin–orbit coupling a gap in r²SCAN+rVV10 is usually too narrow, so it needn't be nearer the real one than the gap without."], "caution": "Some of these results are doubtful; see the notes after them.", "values": {"sites": {"Pb": {"Vzz_1e21_V_per_m2": 3.07, "asymmetry": 0.0}, "In": {"Vzz_1e21_V_per_m2": 0.45, "asymmetry": 0.0, "isotope": "115In", "quadrupole_coupling_size_MHz": 8.45, "highest_NQR_line_MHz": 1.41}, "Sb": {"Vzz_1e21_V_per_m2": 0.5, "asymmetry": 0.0, "isotope": "121Sb", "quadrupole_coupling_size_MHz": 6.54, "highest_NQR_line_MHz": 1.96}, "Br": {"Vzz_1e21_V_per_m2": -20.4, "asymmetry": 0.99, "isotope": "79Br", "quadrupole_coupling_size_MHz": 152, "highest_NQR_line_MHz": 87.8}}}, "structure": {"cell": {"a": 7.47, "c": 13.626}, "sites": [["Pb", "2c", "1/3", "2/3", 0.25], ["In", "2b", 0, 0, 0], ["Sb", "2d", "2/3", "1/3", 0.25], ["Br", "12i", 0.0218, 0.3708, 0.6273]], "relaxed_in": "r²SCAN+rVV10", "starting_structure": "a calculated one from the Alexandria database"}, "ground_state": {"method": "r²SCAN+rVV10", "program": "dft", "energy_above_hull_meV_per_atom": 130, "magnetic_order": "none"}, "notes_on_the_results": {"notes": ["By Löwdin's projections, Br's p orbital along the axis of Vzz holds 1.93 electrons, and the two across it 1.71 each on average. These counts move charge from anions to cations, so they compare only between sites with like neighbours, and to about 0.03 electron. In our tests such counts followed large changes of a gradient, but not always those of about 10%.", "Where the asymmetry is near 1, Vzz's sign and axis say little."]}, "run_times": {"this_property": ["r²SCAN+rVV10 single point with electric field gradients (18 atoms, 75 k-points): 11 s on 16 vCPUs (Intel Xeon).", "r²SCAN+rVV10 single point (18 atoms, 75 k-points): 10 s on 16 vCPUs (Intel Xeon).", "Together these used 5.6 vCPU-minutes."]}}